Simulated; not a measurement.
{"fragment": "H2O2", "formula": "H2O2", "covered_by": "CO*, 8 in the cell, or 7.8 a nm²", "face": "Ir(111)", "about": "Part of a network of reactions for the thermal atomic layer deposition of Ir on itself. The slab was cut from the crystal at rev-vdW-DF2's lattice (a = 3.859 Å), and is 11.1 Å thick, with its lowest 67% of atoms held. In rev-vdW-DF2's tests of this slab with Cl, CO and an adatom, a finer k-mesh than the energies' moved an energy of adsorption by up to 0.02 eV (1.0%), a wider cell (where the site was the same) by 0.05 eV (2.3%), and more held layers by 0.06 eV (2.9%), where the percentages are of those energies' mean size.", "method": "Plane-wave PAW DFT in our DFT code. rev-vdW-DF2 made the structures and vibrations, from starts that learned potentials proposed, and r²SCAN+rVV10, optB88-vdW and RPBE are single points on those structures. optB88-vdW is close kin to rev-vdW-DF2, so their agreement shows little. RPBE has no dispersion, so it binds large fragments too weakly, to the slab and to each other. A star marks what is adsorbed. Energies are electronic, with no zero-point energy unless they say so. PET-MAD ran with D3 dispersion. The slab is Ir96, with its lowest 64 atoms held, in a cell of 1.03 nm² by 27.5 Å, with a dipole correction. Its k-mesh is 2×2 shifted for structures and 3×3 shifted for energies, which are extrapolated from a Gaussian smearing of 0.2 eV. Each energy had a search for lower electronic states. rev-vdW-DF2's also tested for a magnet, and the other methods have spin only where it found one. In a bond or a structure the slab's atoms are marked (s) and the layer's (l), and z is from the slab's highest atom under the layer alone. Atoms count as bonded within 1.22 times the sum of their covalent radii plus 0.1 Å, and hollows of different stacking aren't told apart. Wavenumbers are with the slab held still, so by the reduced mass the stretch of a bond to one of its atoms is too low, by up to about half where that atom is much the lighter. The layer is held still too, so the stretch of a heavy atom's bond to one of its light atoms can be several times too low. The layer's copies are spectators, and whatever the equation names is added to them. Every structure has that same count, which stay whole on the slab but are arranged anew, and its energy is taken against the layer alone, as its own search arranged it, which needn't be the lowest way. What is added can squeeze the spectators into the rest of a small cell, which can cost more than on a wide face at this coverage. Only a metal atom that is added, bare or in a complex, may bond to spectators, and not if one of its ligands is their like. Any other bond to one counts as another species, and so as another step. Whether such a layer would form, or last at a process's temperature, isn't tested here.", "the_layer_alone_in_rev-vdW-DF2": {"copies_by_their_bonds": {"C to 1 Ir": 8}}, "known_errors": ["Against 9 binding energies of H, O and small molecules on Ru, Rh and Ir, derived from measurements, the mean absolute error was 0.33 eV (29% of the mean size) in rev-vdW-DF2, 0.49 (43%) in r²SCAN+rVV10, 0.33 (29%) in optB88-vdW and 0.29 (25%) in RPBE. In rev-vdW-DF2, all of them were too strong. RPBE's error is mostly that of NH₃ and two alkanes, which it binds too weakly or not at all. In rev-vdW-DF2, 7 differences between them of over 0.2 eV (0.61 on average) were 25% off, and 100% had the right sign. So rev-vdW-DF2 missed our pass mark (0.2 eV and 25%, with differences under 50% off and 85% right in sign). Trends between faces are barely tested. No measured case had a halogen, a precursor or a large ligand, or was on Mo or a compound.", "That check is of clean faces. Among spectators only two values were checked, water's binding among O on Ru and CO's barrier to burning among O on Rh (with 0.44 of a layer, against the measured 0.5), and the mean absolute error was 0.18 eV (20% of the mean size) in rev-vdW-DF2, 0.33 (37%) in r²SCAN+rVV10, 0.18 (21%) in optB88-vdW and 0.27 (30%) in RPBE. These are too few for a pass.", "A lower arrangement may exist. A fragment that is no step's reactant has seldom had such a start.", "Of 161 random states and tops on covered faces, a search twice as long from another seed found one lower by over 0.1 eV for 29 (18%), by 1.12 eV at most, and only a higher one for 25. It found one for 1 of the 2 that had none.", "In 14 random cases with no spin in the narrower cells, VASP's r²SCAN+rVV10 gave the saddles' heights over their two ends within 0.008 eV of this program's on average (1.0% of their mean size), and 0.04 eV at worst."], "search": "The learned potential PET-MAD relaxed 72 starts, and then 32 changes to the lowest. Another learned potential relaxed the lowest again. DFT relaxed 5 of the proposed structures.", "reaction": "H2O2(g) → H2O2*", "its_energy_eV": {"covered": {"rev-vdW-DF2": -0.38, "r²SCAN+rVV10": -0.62, "optB88-vdW": -0.44, "RPBE": 0.51, "range": "1.13 eV, 232% of their mean size (0.24 eV without RPBE)", "signs": "differ, but only by RPBE's"}, "clean": {"rev-vdW-DF2": -0.66, "r²SCAN+rVV10": -0.84, "optB88-vdW": -0.66, "RPBE": -0.08}}, "rise_from_the_clean_face_eV": {"rev-vdW-DF2": 0.28, "r²SCAN+rVV10": 0.22, "optB88-vdW": 0.22, "RPBE": 0.58, "range": "0.36 eV, 111% of their mean size (0.06 eV without RPBE)", "signs": "agree"}, "in_rev-vdW-DF2": {"bonded": "no bond to the slab", "bonded_on_the_clean_face": "O to 1 Ir", "bonds_to_the_slab_Å": "none, and the nearest contact is 2.48 Å", "own_bonds_Å": {"O1–H2": 0.98, "O1–O3": 1.47, "O3–H4": 0.98}, "bader_charge_e": 0.06, "bader_charges_e": {"O1": -0.54, "H2": 0.58, "O3": -0.57, "H4": 0.59}, "work_function_eV": {"the_layer_alone": 6.23, "with_it": 5.76}, "wavenumbers_cm-1": "73 95 120 196 212 381 584 833 1284 1370 3486 3518", "to_the_nearest_spectators_Å": ["H4–O(l) 2.07", "H2–O(l) 2.27", "H4–O(l) 2.58"], "structure_Å": "O1 0.00 0.00 2.70; H2 0.51 -0.63 3.25; O3 1.08 0.90 2.26; H4 0.83 1.71 2.77; O(l) -0.45 3.33 2.94; O(l) 2.48 -1.72 2.91; O(l) 2.66 3.52 2.95"}, "notes": ["H2O2* is bound differently on the clean face (O to 1 Ir), so the two faces' values are of unlike states."], "run_times": ["a search for a fragment's layers with the learned potential PET-MAD (136 atoms): 3,047 s on 16 vCPUs (AMD EPYC).", "anneals by molecular dynamics, and relaxations with a learned potential, and not DFT (112 atoms): 83 s on one shared H100.", "relaxations with a learned potential, and not DFT, 2 runs (112 to 116 atoms): 1 to 2 s each on one shared H100.", "rev-vdW-DF2 relaxation of a slab in our DFT code, 10 runs (112 to 116 atoms): 79 to 746 s each on 16 vCPUs (AMD EPYC, Intel Xeon).", "rev-vdW-DF2 single point on a slab in our DFT code, with a search for lower electronic states, 3 runs (112 to 116 atoms): 47 to 939 s each on 16 vCPUs (AMD EPYC, Intel Xeon).", "a search for a fragment's poses with the learned potential PET-MAD (100 atoms): 318 s on 16 vCPUs (AMD EPYC).", "a search for a fragment's poses among spectators with the learned potential PET-MAD (116 atoms): 565 s on 16 vCPUs (Intel Xeon).", "r²SCAN+rVV10 single point on a slab in our DFT code, with a search for lower electronic states, 2 runs (112 to 116 atoms): 259 to 358 s each on 16 vCPUs (AMD EPYC).", "optB88-vdW single point on a slab in our DFT code, with a search for lower electronic states, 2 runs (112 to 116 atoms): 72 to 130 s each on 16 vCPUs (AMD EPYC).", "RPBE single point on a slab in our DFT code, with a search for lower electronic states, 2 runs (112 to 116 atoms): 49 to 87 s each on 16 vCPUs (AMD EPYC, Intel Xeon).", "rev-vdW-DF2 force constants of an adsorbate by finite differences in our DFT code (116 atoms): 1,258 s on 16 vCPUs (Intel Xeon)."]}